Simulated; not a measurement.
{"formula": "SrRhBi2", "space_group": "P4/nmm", "property": "plasma frequency and Fermi velocity", "method": {"name": "r²SCAN+rVV10", "program": "The DFT code and BoltzTraP2 26.3.1", "known_error": "In our tests on 28 metals, its plasma frequencies missed the measured ones by 13% in the median and were mostly too high, most of all in the magnets Fe and FeSn, at 1.7 and 2.6 times the measured."}, "notes": ["BoltzTraP2 interpolated the bands from 10875 irreducible k-points. The sums over the Fermi surface are at 300 K, without spin–orbit coupling. The plasma frequency is Drude's, unscreened. All electrons are taken to have one mean free path λ, which isn't calculated. Correlations that make electrons heavier are left out.", "These are the figures of the magnetic order that is given, and can change much with that order.", "The remaining notes are on the crystal's structure and ground state.", "The magnetic orders were compared without spin–orbit coupling, which is strong on Rh, and can change which is lowest."], "caution": "The crystal's structure or ground state is in some doubt; see the notes after the results.", "values": {"plasma_frequency_eV": 5.48, "rms_fermi_velocity_1e5_m_per_s": 8.18, "resistivity_times_mean_free_path_1e-16_ohm_m2": 16.1, "lowest_plasma_frequency_eV": 1.17, "highest_plasma_frequency_eV": 6.66, "resistivity_times_mean_free_path_along_best_axis_1e-16_ohm_m2": 11.1, "resistivity_times_mean_free_path_along_worst_axis_1e-16_ohm_m2": 148, "spin_polarisation_of_current_percent": 0}, "structure": {"origin_choice": 2, "cell": {"a": 4.582, "c": 10.523}, "sites": [["Sr", "2c", 0.25, 0.25, 0.2465], ["Rh", "2a", 0.75, 0.25, 0], ["Bi", "2b", 0.75, 0.25, 0.5], ["Bi", "2c", 0.25, 0.25, 0.8627]], "relaxed_in": "r²SCAN+rVV10", "starting_structure": "a calculated one from the Alexandria database"}, "ground_state": {"method": "r²SCAN+rVV10", "program": "dft", "energy_above_hull_meV_per_atom": 33, "magnetic_order": "ferromagnetic", "kind_of_order_is_decided_in_this_method": false}, "notes_on_the_results": {"notes": ["The plasma frequency is 6.66 eV in the ab plane and 1.17 along c, with a root mean square of 5.48.", "The resistivity times λ is 11.1 × 10⁻¹⁶ Ω m² in the ab plane and 148 along c, with a harmonic mean of 16.1.", "The mean plasma frequency is 3.88 eV for the majority spin and 3.87 eV for the minority spin, which add in squares. In these sums the two spins have 0.26 and 0.21 states per eV and atom, with root-mean-square velocities of 7.76 and 8.67 × 10⁵ m/s. With one relaxation time, the current's spin polarisation is 0%.", "The remaining notes are on the crystal's structure and ground state.", "The magnetic order is undecided, since the lowest states are too close to rank with confidence. DFT often gives a metal weak moments that the real one lacks, so this one's may not be real."]}, "run_times": {"this_property": ["r²SCAN+rVV10 single point with band energies, 29 runs (8 atoms, 512 k-points, spin-polarised): from 19 s (bands at 40 k-points) to 49 s (bands at 906 k-points) on 16 vCPUs (AMD EPYC), summing to 19 min.", "BoltzTraP2, band interpolation and Boltzmann transport, 5 runs (8 atoms): from 7 s (11 bands, 40 irreducible k-points) to 27 s (12 bands, 1,470 irreducible k-points) on 4 vCPUs (AMD EPYC), summing to 67 s.", "BoltzTraP2, band interpolation and Boltzmann transport, 2 runs (8 atoms, 12 bands): 2.3 min (3,969 irreducible k-points) and 12 min (10,875 irreducible k-points) on 32 vCPUs (AMD EPYC).", "Together these used 13 vCPU-hours."]}}